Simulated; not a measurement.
{"formula": "VSb", "space_group": "Pmma", "property": "orbital make-up of the electronic states", "method": {"name": "r²SCAN+rVV10, with Löwdin's projections of the states", "program": "our DFT code", "known_error": "In our tests on 61 crystals, our DFT code and VASP agreed within 0.05 eV on a centre and 1 point on a share nine times in ten, but another choice of orbitals often changes a share by 10 to 60% of itself, and typically moves a centre by 0.1 eV, or by 0.3 for an early metal's d and 0.7 for a metal's p."}, "notes": ["Our DFT code projects the states on free atoms' orbitals, made orthogonal by Löwdin's method, and our own script averages over energy, so counts and shares are approximate.", "A shell's centre is the mean energy of the middle 80% of its filled states, over all its element's atoms, and its marks are the means around their 10% and 90% points. Its count includes its share of the bonds, so a formally empty shell has one too.", "Energies are from the Fermi level, and states are counted down to −17 eV. A shell may have gaps between its marks, so its centre is a mean and needn't be a level. Weight in a distant band can pull a mark far out, and the centre too.", "Densities of states are of both spins, and are converged to about 5%, except beside narrow peaks and in dips. Those at the Fermi level are averaged over about 0.1 eV, so beside a steep edge they take in its tail.", "The rest of the states lies in shells that aren't named, such as most elements' outer s, or in no orbital, as between the atoms. Most metals' empty p shells aren't projected on, so their neighbours' counts and shares take in part of that weight.", "These states are calculated without spin–orbit coupling, which would split Sb 5p."], "caution": "The crystal's structure or ground state is in some doubt; see the notes after the results.", "values": {"filled_shells": {"V 3d": {"electrons_per_atom": 4.0, "centre_eV": -1.72, "lower_mark_eV": -4.1, "upper_mark_eV": -0.5}, "Sb 5s": {"electrons_per_atom": 1.7, "centre_eV": -9.42, "lower_mark_eV": -11.2, "upper_mark_eV": -3.9}, "Sb 5p": {"electrons_per_atom": 3.4, "centre_eV": -3.25, "lower_mark_eV": -6.1, "upper_mark_eV": -1.0}}, "states_at_the_fermi_level_per_eV_per_atom": 0.65, "mean_states_per_eV_per_atom_in_ranges_from_the_fermi_level": {"−1.5 to 0 eV": 0.88, "−0.3 to 0 eV": 0.55, "0 to 0.3 eV": 0.8, "0 to 1.5 eV": 0.9}, "shares_at_the_fermi_level_percent": {"V 3d": 66, "Sb 5p": 27, "Sb 5s": 2, "the rest": 5}, "states_at_the_fermi_level_per_eV_per_atom_of_its_element": {"V 3d": 0.85, "Sb 5s": 0.032, "Sb 5p": 0.35}}, "structure": {"cell": {"a": 5.198, "b": 4.278, "c": 7.237}, "sites": [["V", "2a", 0, 0, 0], ["V", "2f", 0.25, 0.5, 0.1311], ["Sb", "2e", 0.25, 0, 0.3588], ["Sb", "2f", 0.25, 0.5, 0.7687]], "relaxed_in": "r²SCAN+rVV10", "starting_structure": "a calculated one from the Open Quantum Materials Database"}, "ground_state": {"method": "r²SCAN+rVV10", "program": "our DFT code", "energy_above_hull_meV_per_atom": 192, "magnetic_order": "ferrimagnetic", "kind_of_order_is_decided_in_this_method": false}, "notes_on_the_results": {"notes": ["Within 1.5 eV of the Fermi level the density of states, per eV and atom and averaged over about 0.1 eV, is highest (1.45) at the upper end of that range. Within 1.5 eV of the Fermi level it is lowest (0.54) at −0.15 eV.", "The remaining notes are on the crystal's structure and ground state.", "The crystal lies 192 meV per atom above another structure of this formula, one from the Materials Project in space group Cmcm.", "DFT often gives a metal weak moments that the real one lacks, so this one's may not be real."]}, "run_times": {"this_property": ["Our DFT code, r²SCAN+rVV10 single point with density of states (8 atoms, 280 k-points, 1,755-point k-mesh for the density of states, spin-polarised): 56 s on 16 vCPUs (Intel Xeon)."]}}